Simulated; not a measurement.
{"formula": "RaRhF6", "space_group": "R-3m", "property": "band gap and magnetic moments under pressure", "method": {"name": "r²SCAN, from cells of slightly less and more volume with the shape and atoms relaxed, at 0 K", "program": "dft", "known_error": "In our tests of r²SCAN on nine mostly stiff crystals without moments, the gap's dE/d ln V was on average 1.0 eV from the measured one and its dE/dP 7 meV per GPa, though a soft crystal's error per GPa can be many times that, and those tests say nothing of a magnet's slopes."}, "notes": ["The slopes leave out spin–orbit coupling, which can change them.", "The remaining notes are on the crystal's structure and ground state.", "Nearly all the compounds of Ra from which the hull is built are copies of like elements' compounds, so a missing competing phase is likelier than usual.", "The magnetic orders were compared without spin–orbit coupling, which is strong on Rh, and can change which is lowest.", "r²SCAN can choose the wrong magnetic order, or give one to a crystal that really has none."], "caution": "Some of these results are doubtful; see the notes after them.", "structure": {"cell": {"a": 7.602, "c": 7.353}, "sites": [["Ra", "3a", 0, 0, 0], ["Rh", "3b", 0, 0, 0.5], ["F", "18h", 0.1159, 0.8841, 0.6581]], "relaxed_in": "r²SCAN", "starting_structure": "a guess, made by putting other elements into another crystal's structure, with its cell estimated from like compounds, by learned potentials and a fit to DFT's volumes"}, "values": {"gap_slope_with_pressure_meV_per_GPa": -11.6, "gap_slope_with_log_volume_eV": 0.61, "least_direct_gap_slope_with_log_volume_eV": 0.61, "log_moment_slope_with_log_volume": 0.05, "hydrostatic_bulk_modulus_GPa": 52.8}, "ground_state": {"method": "r²SCAN", "program": "dft", "energy_above_hull_meV_per_atom": 0, "band_gap_eV": 0.42, "band_gap_with_spin_orbit_eV": 0.41, "magnetic_order": "ferromagnetic", "kind_of_order_is_decided_in_this_method": false}, "notes_on_the_results": {"notes": ["With 2% less and more volume (steps of 0.02 in ln V), and the shape and atoms relaxed, in the same magnetic order, the pressure changes by +1.13 and −0.99 GPa, which is a bulk modulus of 52.8 GPa. Each 1% of volume changes a by 0.35% and c by 0.30%.", "The r²SCAN gap changes by −12 meV when squeezed and by +12 meV when stretched, so dE/d ln V is 0.61 eV and dE/dP is −11.6 meV per GPa.", "The gap stays direct, so the least direct gap has nearly the same slope.", "The integral of the spin density's size, which is 0.14 μB per atom, changes by −0.07% when squeezed and by +0.12% when stretched, so d ln m/d ln V is 0.05. The net moment doesn't change.", "Its elastic constants didn't settle whether the structure is mechanically stable, and these results are for it with its symmetry kept.", "A slope of under 1 eV in the volume is within the method's error, so even its sign is unsure.", "The remaining notes are on the crystal's structure and ground state.", "The magnetic order is undecided, since the lowest states are too close to rank with confidence.", "A distortion to a lower symmetry strains the crystal by up to 2.2% and shifts atoms by up to 0.02 Å, which is averaged out in the structure that is given.", "Without a U, the gap in r²SCAN of a compound with moments on an open d shell can be several times too narrow."]}, "run_times": {"this_property": ["r²SCAN relaxation in a fixed cell, 7 runs (8 atoms, 320 k-points, spin-polarised): from 30 s (1 step) to 79 s (4 steps) on 16 vCPUs (Intel Xeon), summing to 6.5 min.", "r²SCAN single point with band energies, 3 runs (8 atoms, 320 k-points, bands at 72 k-points, spin-polarised): 10 to 33 s each on 16 vCPUs, summing to 61 s.", "Together these used 2.0 vCPU-hours."]}}